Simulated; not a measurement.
{"material": "Ti₂AlC on 4H-SiC(000-1)", "family": "contacts to silicon carbide", "design": {"semiconductor": "4H-SiC", "face": "(000-1)", "contact": "Ti2AlC"}, "name": "Ti₂AlC on 4H-SiC(000-1)", "semiconductor": "4H-SiC", "semiconductor_face": "(000-1)", "contact": "Ti2AlC", "contact_structure": "MAX phase", "contact_space_group": "P6_3/mmc", "spin": "none, so any magnetic order is left out", "terminating_element": null, "segregated_element": null, "method": "Periodic cells of alternating semiconductor and contact, each with two interfaces and its own orientation of the contact, which takes the strain. The learned potential PET-MAD chose each cell's endings and arrangement. Our DFT code then relaxed all but the semiconductor's middle in r²SCAN (PAW, 480 eV). A barrier joins r²SCAN's Fermi level to the bulk's HSE06 band edges through the electrostatic potential in that middle, with spin–orbit coupling in the valence edge. It is the named face's, and the interface energy is the mean of that face's and the opposite one's. The interface energy is against the bulk semiconductor and the strained contact, whose strain energy is the learned potential's, at the chemical potentials given, which are in the middle of any range that is left free, and against the pure element for any added atoms. That with no reservoir has each cell at the potentials that favour it least, of those that the two crystals allow. A relaxation has settled once its forces are under 0.12 eV/Å and the next step promises under 0.03 eV, or once they are under 0.35 eV/Å and two steps have gained under 0.03 eV.", "check_against_measurements": {"summary": "This method failed its comparison with measurements on such contacts. Against 8 published barriers of cleanly laid or reacted contacts on bare 6H-SiC, it was 0.39 eV off (root mean square), and 0.18 eV too high on average. Seven more, on oxygen-covered 3C-SiC, were 0.71 eV too low. Over all 15, the difference between two contacts was 0.51 eV off, which is worse than the 0.41 eV of predicting none, and had the right sign in only 12 of 23 pairs that differ by 0.2 eV or more. Most compounds, and interface energies, are unchecked. The calculated gaps are 0.11 to 0.14 eV under the measured ones in Hara's thesis (Kyoto University). So these values are this method's, and aren't known to be a real contact's.", "properties": {}}, "notes": ["on this polar face the barrier is rough, as the potential's slope in the semiconductor's middle is followed in a straight line to the face", "every interface is clean and at 0 K; the search lets the outer 3 to 4 Å of each crystal mix, which for a reactive metal can take up most or all of the contact, as that may be only 11 Å thick", "the search is short and can miss the lowest arrangement, and the barriers have no image lowering or band bending", "the k-mesh is shifted to leave out the zone's centre, so states at a band's very edge aren't sampled; a negative barrier means that the Fermi level lies in the band, and its size is rough", "VASP supplied the band edges' small steps from the k-mesh to the true extrema, and the spin–orbit shift", "the search could add or remove outer atoms, so the element that meets the contact needn't be the one that usually ends this face"], "caution": "Some of these results are doubtful; see the notes after them.", "electron_barrier_eV": 0.64, "hole_barrier_eV": 2.49, "hse06_band_gap_eV": 3.14, "interface_energy_J_per_m2": -1.02, "interface_energy_with_no_reservoir_J_per_m2": 0.43, "values_are": "means over the cells", "cells_without_a_result": 0, "barrier_standard_error_eV": 0.27, "barrier_standard_error_is": "from the 0.27 eV by which such a contact's cells usually scatter", "chemical_potentials_against_the_elements_eV": {"Si": -0.36, "C": -0.36, "Ti": -0.74, "Al": -1.48}, "cells": [{"contact_face": "(0001)", "contact_strains_percent": [0.7, 0.7], "area_angstrom2": 24.6, "formula": "C39Al9Si27Ti24", "electron_barrier_eV": 0.64, "hole_barrier_eV": 2.49, "interface_energy_J_per_m2": -1.02, "rough_electron_barrier_at_the_opposite_face_eV": 1.11, "k_mesh": [6, 6, 1], "largest_force_eV_per_angstrom": 0.053, "relaxation_settled": true, "thickest_mixed_layer_angstrom": 0.0, "contact_atoms": 45, "contact_atoms_over_3.6_angstrom_from_the_semiconductors": 36, "structure_from_the_learned_potential": {"lattice_angstrom": [[4.614, 2.664, 0.0], [-4.614, 2.664, 0.0], [1.522, 0.873, 47.198]], "species": ["Ti", "Ti", "Ti", "C", "C", "C", "Ti", "Ti", "Ti", "Si", "Si", "Si", "C", "C", "C", "Si", "Si", "Si", "C", "C", "C", "Si", "Si", "Si", "C", "C", "C", "Si", "Si", "Si", "C", "C", "C", "Si", "Si", "Si", "C", "C", "C", "Si", "Si", "Si", "C", "C", "C", "Si", "Si", "Si", "C", "C", "C", "Si", "Si", "Si", "C", "C", "C", "Si", "Si", "Si", "C", "C", "C", "Ti", "Ti", "Ti", "C", "C", "C", "Ti", "Ti", "Ti", "Al", "Al", "Al", "Ti", "Ti", "Ti", "C", "C", "C", "Ti", "Ti", "Ti", "Al", "Al", "Al", "Ti", "Ti", "Ti", "C", "C", "C", "Ti", "Ti", "Ti", "Al", "Al", "Al"], "cartesian_positions_angstrom": [[-1.534, 2.667, -14.663], [-4.61, 2.667, -14.663], [1.542, 2.667, -14.663], [-1.533, 4.443, -13.542], [0.005, 1.779, -13.542], [-3.071, 1.779, -13.542], [-1.535, 0.892, -12.34], [0.003, 3.556, -12.34], [-3.072, 3.556, -12.34], [-1.536, 2.666, -10.354], [-4.612, 2.665, -10.354], [1.54, 2.665, -10.354], [-1.537, 0.89, -9.767], [0.001, 3.553, -9.767], [-3.074, 3.553, -9.767], [3.076, 3.556, -7.864], [-3.075, 3.556, -7.864], [0.001, 3.556, -7.864], [1.538, 4.443, -7.258], [-1.538, 4.443, -7.259], [-0.0, 1.78, -7.258], [0.0, 1.778, -5.349], [1.538, 4.443, -5.349], [-1.538, 4.443, -5.35], [1.538, 0.891, -4.727], [-1.538, 0.891, -4.728], [0.0, 3.554, -4.728], [1.538, 0.888, -2.832], [-1.538, 0.888, -2.832], [0.0, 3.552, -2.832], [-1.538, 2.664, -2.209], [0.0, 0.0, -2.209], [1.538, 2.664, -2.209], [-1.538, 2.664, -0.315], [0.0, 0.0, -0.315], [1.538, 2.664, -0.315], [1.538, 0.888, 0.315], [-1.538, 0.888, 0.315], [0.0, 3.552, 0.315], [1.538, 0.888, 2.203], [-1.538, 0.888, 2.203], [0.0, 3.552, 2.203], [0.0, 1.776, 2.826], [1.538, 4.44, 2.826], [-1.538, 4.44, 2.826], [0.001, 1.775, 4.716], [1.538, 4.438, 4.716], [-1.538, 4.439, 4.716], [1.538, 0.886, 5.356], [-1.538, 0.888, 5.355], [-0.001, 3.551, 5.356], [-1.539, 0.885, 7.231], [1.536, 0.886, 7.231], [-0.002, 3.549, 7.231], [1.537, 2.661, 7.864], [-1.539, 2.661, 7.863], [-4.615, 2.661, 7.864], [-1.537, 2.661, 9.74], [-4.612, 2.661, 9.74], [1.539, 2.661, 9.74], [-3.074, 3.549, 10.417], [0.001, 3.549, 10.417], [-1.536, 0.885, 10.417], [-3.076, 1.773, 12.036], [3.076, 1.773, 12.036], [-0.0, 1.773, 12.036], [-4.614, 2.66, 13.202], [-1.538, 2.66, 13.202], [1.538, 2.66, 13.202], [1.538, 0.885, 14.336], [-1.538, 0.885, 14.336], [-0.0, 3.549, 14.336], [-0.004, 1.774, 16.613], [-3.08, 1.774, 16.613], [3.072, 1.774, 16.613], [1.532, 0.883, 18.88], [-1.544, 0.883, 18.88], [-0.006, 3.546, 18.88], [1.532, 2.658, 20.023], [-1.544, 2.658, 20.023], [-0.006, -0.005, 20.023], [-0.006, 1.77, 21.166], [-3.082, 1.77, 21.166], [3.069, 1.77, 21.166], [1.53, 0.883, 23.437], [-1.546, 0.883, 23.437], [-0.008, 3.547, 23.437], [-0.006, 1.767, 25.706], [-3.082, 1.767, 25.706], [3.07, 1.767, 25.706], [1.532, 2.654, 26.847], [-1.544, 2.654, 26.847], [-4.62, 2.654, 26.847], [1.532, 0.878, 27.991], [-1.544, 0.878, 27.991], [-0.006, 3.542, 27.991], [-0.01, 1.768, 30.261], [-3.086, 1.768, 30.261], [3.066, 1.768, 30.261]]}, "structure_relaxed_in_r2scan": {"lattice_angstrom": [[4.614, 2.664, 0.0], [-4.614, 2.664, 0.0], [1.531, 0.878, 47.247]], "species": ["Ti", "Ti", "Ti", "C", "C", "C", "Ti", "Ti", "Ti", "Si", "Si", "Si", "C", "C", "C", "Si", "Si", "Si", "C", "C", "C", "Si", "Si", "Si", "C", "C", "C", "Si", "Si", "Si", "C", "C", "C", "Si", "Si", "Si", "C", "C", "C", "Si", "Si", "Si", "C", "C", "C", "Si", "Si", "Si", "C", "C", "C", "Si", "Si", "Si", "C", "C", "C", "Si", "Si", "Si", "C", "C", "C", "Ti", "Ti", "Ti", "C", "C", "C", "Ti", "Ti", "Ti", "Al", "Al", "Al", "Ti", "Ti", "Ti", "C", "C", "C", "Ti", "Ti", "Ti", "Al", "Al", "Al", "Ti", "Ti", "Ti", "C", "C", "C", "Ti", "Ti", "Ti", "Al", "Al", "Al"], "cartesian_positions_angstrom": [[-1.537, 2.664, -14.716], [-4.613, 2.664, -14.716], [1.539, 2.664, -14.716], [-1.537, 4.443, -13.605], [0.001, 1.779, -13.605], [-3.075, 1.779, -13.605], [-1.537, 0.89, -12.402], [0.001, 3.554, -12.402], [-3.075, 3.554, -12.402], [-1.537, 2.664, -10.387], [-4.613, 2.664, -10.387], [1.539, 2.664, -10.387], [-1.537, 0.889, -9.747], [0.001, 3.552, -9.747], [-3.075, 3.552, -9.747], [3.076, 3.552, -7.871], [-3.076, 3.553, -7.871], [0.001, 3.553, -7.871], [1.538, 4.441, -7.245], [-1.538, 4.44, -7.245], [0.0, 1.777, -7.245], [0.0, 1.776, -5.353], [1.538, 4.44, -5.353], [-1.538, 4.44, -5.353], [1.538, 0.888, -4.718], [-1.538, 0.888, -4.718], [0.0, 3.552, -4.718], [1.538, 0.888, -2.832], [-1.538, 0.888, -2.832], [0.0, 3.552, -2.832], [-1.538, 2.664, -2.209], [0.0, 0.0, -2.209], [1.538, 2.664, -2.209], [-1.538, 2.664, -0.315], [0.0, 0.0, -0.315], [1.538, 2.664, -0.315], [1.538, 0.888, 0.315], [-1.538, 0.888, 0.315], [0.0, 3.552, 0.315], [1.538, 0.888, 2.203], [-1.538, 0.888, 2.203], [0.0, 3.552, 2.203], [0.0, 1.776, 2.826], [1.538, 4.44, 2.826], [-1.538, 4.44, 2.826], [-0.001, 1.775, 4.721], [1.537, 4.438, 4.721], [-1.539, 4.438, 4.721], [1.537, 0.886, 5.354], [-1.539, 0.886, 5.354], [-0.001, 3.55, 5.354], [-1.539, 0.885, 7.242], [1.536, 0.885, 7.242], [-0.002, 3.549, 7.242], [1.536, 2.661, 7.864], [-1.54, 2.661, 7.864], [-4.615, 2.661, 7.864], [-1.54, 2.659, 9.758], [-4.616, 2.659, 9.758], [1.535, 2.659, 9.758], [-3.078, 3.548, 10.408], [-0.003, 3.548, 10.408], [-1.541, 0.884, 10.408], [-3.079, 1.772, 12.048], [3.073, 1.772, 12.048], [-0.003, 1.772, 12.048], [-4.617, 2.659, 13.203], [-1.541, 2.659, 13.203], [1.535, 2.659, 13.203], [1.534, 0.882, 14.33], [-1.541, 0.882, 14.33], [-0.003, 3.546, 14.33], [-0.004, 1.763, 16.589], [-3.08, 1.763, 16.589], [3.072, 1.763, 16.589], [1.533, 0.883, 18.862], [-1.543, 0.883, 18.862], [-0.005, 3.547, 18.862], [1.533, 2.658, 20.004], [-1.543, 2.658, 20.004], [-0.005, -0.005, 20.004], [-0.005, 1.769, 21.146], [-3.081, 1.769, 21.146], [3.071, 1.769, 21.146], [1.532, 0.886, 23.42], [-1.544, 0.886, 23.42], [-0.006, 3.55, 23.42], [-0.006, 1.769, 25.693], [-3.082, 1.769, 25.693], [3.07, 1.769, 25.693], [1.532, 2.657, 26.835], [-1.544, 2.657, 26.835], [-4.62, 2.657, 26.835], [1.532, 0.882, 27.981], [-1.544, 0.882, 27.981], [-0.006, 3.545, 27.981], [-0.006, 1.763, 30.248], [-3.082, 1.763, 30.248], [3.069, 1.763, 30.248]]}}], "notes_on_the_results": {"notes": ["a negative interface energy may mean that the two crystals gain by reacting, or may come from where a free chemical potential was put in its range. The barrier is that of the arrangements found, and another search could give a different one", "the search could add or remove atoms at the chemical potentials given, as if from a reservoir, and the interface energy includes what that gained; had the two crystals been their only source, with pure elements left over, the same cells would give 0.43 J/m², or less if those elements reacted in turn"]}, "run_times": ["structure search with the learned potential PET-MAD, 2 runs (99 to 203 atoms): 572 to 1,501 s each on 16 vCPUs (AMD EPYC).", "r²SCAN relaxation in our DFT code (99 atoms): 406 s on 16 vCPUs (Intel Xeon).", "r²SCAN single point in our DFT code (99 atoms): 222 s on 16 vCPUs (AMD EPYC)."]}